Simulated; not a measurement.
{"formula": "Cu3VS4", "space_group": "P-43m", "property": "relaxed structure and ground state", "method": {"name": "r²SCAN0", "program": "dft", "in_general": "The crystal is relaxed with density functional theory in a plane-wave PAW code, using r²SCAN0, a hybrid of r²SCAN with a quarter of exact exchange, with spin. DFT starts from a learned potential's guess (PET-MAD or PET-OMat) where that lies near the starting structure, and from the starting structure too where the guess goes far. A few collinear magnetic orders are tried wherever a moment survives, and the relaxation keeps the starting symmetry unless such an order lowers it. All this is at 0 K, for perfectly ordered crystals, without zero-point energy, spin–orbit coupling, a Hubbard U or long-range dispersion forces. Here r²SCAN relaxes each crystal first and searches its magnetic orders. r²SCAN0 then relaxes it again on a coarser k-mesh, and its energy is corrected to the usual mesh by the change that r²SCAN shows between the two. In HSE06, where we tested it, that leaves an error of about 2 meV per atom in an insulator, and up to 20 in a metal. Where both functionals give a crystal no moments and a gap of over 0.15 eV, and r²SCAN shows that the coarser mesh displaces its structure, that is corrected in the same way.", "caveats": ["Here k is in the reciprocal axes of the conventional cell. r²SCAN0 is meant for wide gaps. In our tests, those that it put under 5 eV were 0.8 eV too wide on average."]}, "values": {"volume_Å3_per_atom": 19.91, "density_g_per_cm3": 3.85, "band_gap_eV": 2.93, "least_direct_gap_eV": 3.26, "magnetic_order": "none"}, "structure": {"cell": {"a": 5.421}, "sites": [["Cu", "3c", 0, 0.5, 0.5], ["V", "1b", 0.5, 0.5, 0.5], ["S", "4e", 0.2684, 0.2684, 0.2684]], "relaxed_in": "r²SCAN0", "starting_structure": "a measured one from the Crystallography Open Database", "before_relaxation": {"space_group": "P-43m", "cell": {"a": 5.391}, "sites": [["Cu", "3c", 0, 0.5, 0.5], ["V", "1b", 0.5, 0.5, 0.5], ["S", "4e", 0.2628, 0.2628, 0.2628]]}}, "measured": ["Measured at an unlisted temperature: a = 5.391 Å (Trojer, American Mineralogist 51, 890, 1966; COD 9000142). The relaxed volume is 1.7% larger. In the measured cell, the relaxed fractional coordinates put every atom within 0.06 Å of its measured place."], "notes_on_the_results": {"notes": ["Relaxed Cu₃VS₄: space group P-43m, 8 atoms in the primitive cell, 19.91 Å³ per atom, 3.85 g/cm³", "Neighbours: Cu has 4 S at 2.30 Å and 2 V at 2.71 Å [CuS₄ tetrahedron, angles 101 to 114°]. V has 4 S at 2.17 Å and 6 Cu at 2.71 Å [VS₄ tetrahedron]. S has 1 V at 2.17 Å and 3 Cu at 2.30 Å. The shortest Cu–Cu distance is 3.83 Å.", "Formation energy: −0.805 eV per atom, from fcc Cu (space group Fm-3m), bcc V (space group Im-3m) and orthorhombic S₈ (space group Fddd).", "Magnetism: no moments.", "r²SCAN had relaxed the crystal to 19.43 Å³ per atom.", "Band gap (r²SCAN0): 2.93 eV, indirect, from R to X. The least direct gap is 3.26 eV, at a point near k = (0.5, 0.5, 0.13). On this structure r²SCAN's gap is 1.19 eV, and its least direct gap is 1.51 eV. Here k is in the reciprocal axes of the conventional cell. r²SCAN0 is meant for wide gaps. In our tests, those that it put under 5 eV were 0.8 eV too wide on average."]}, "run_times": {"this_calculation": ["r²SCAN single point, 4 runs (8 atoms): from 5 s (256 k-points) to 9 s (54 k-points, spin-polarised) on 4 vCPUs, summing to 27 s.", "r²SCAN relaxation (8 atoms, 54 k-points, 4 steps): 9 s on 4 vCPUs (AMD EPYC).", "r²SCAN0 relaxation (8 atoms, 32 k-points, 5 steps): 51 s on 16 vCPUs (AMD EPYC).", "r²SCAN single point with band energies, 3 runs (8 atoms, 54 k-points): from 4 s (bands at 7 k-points) to 7 s (bands at 36 k-points) on 4 vCPUs (AMD EPYC), summing to 17 s.", "r²SCAN0 single point with band energies (8 atoms, 5×5×5 k-mesh, bands at 3 k-points): 65 s on 16 vCPUs (AMD EPYC).", "Together these used 34 vCPU-minutes."]}}